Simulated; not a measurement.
{"series": "on several surfaces: Al(OiPr)₃ monomer binds at X–H and loses OiPr as iPrOH", "what_changes": "the surface", "about": "These values are gathered from the members' own records, and the series may have further members that aren't given here. A pair of members is compared in the methods that have both. The methods disagree on it if two put it in opposite orders, each by more than any stated margin, and it's otherwise too close to tell if one is within that margin. Signs are counted likewise. A percentage is null where the mean size is within the margin. Agreement between methods doesn't show that they're right.", "quantities": [{"quantity": "the barrier from the lowest earlier minimum on the surface to the saddle, in eV", "methods_and_checks": [{"for": ["Si(100)-(2×1), with one H on each dimer atom"], "about": "Plane-wave PAW DFT on slabs in VASP 6.6.1, with no zero-point terms. A learned potential proposed the structures, r²SCAN+rVV10 converged them, and any other method is a single point on those. This sort of step hasn't been checked against measurements. Where 17 of our saddles' energies from the gas were set against experiments, mostly for small molecules on silicon and metals, r²SCAN+rVV10 was off by 0.38 eV on average (70% of their mean size), and too low in 16. On the same structures the error was 0.30 eV (55%) in rev-vdW-DF2, 0.28 eV (51%) in RPBE. These checks, and any counts of repeated searches, are from calculations in our DFT code, another code. On our DFT code's structures for 81 cases, VASP's barriers and energies differed from that code's by a mean 0.016 eV in r²SCAN+rVV10 (1.4% of their mean size), by 0.009 eV or less in HSE06-D3(BJ) and RPBE (under 1%), and by 0.031 eV in rev-vdW-DF2 (3%). In the 38 quickest of 64 cases that were repeated whole, r²SCAN+rVV10's values differed by a median 0.013 eV (1%). But three of those searches ended with another path or site, and had values up to fourfold, or 1.5 eV, apart. RPBE has no dispersion term, so can put a state that dispersion binds, as it does a large adsorbed molecule, far too high. The methods' agreement is therefore also counted without it. A value “on a cluster” is a hybrid's on the slab, corrected to the named method on a cluster that is cut from it, and so isn't independent of that hybrid's."}, {"for": ["α-cristobalite SiO₂(101) with 4.9 single silanols per nm²", "β-Si₃N₄(0001) with 6.0 NH₂ and 6.0 NH per nm²"], "about": "Plane-wave PAW DFT on slabs in VASP 6.6.1, with no zero-point terms. A learned potential proposed the structures, r²SCAN+rVV10 converged them, and any other method is a single point on those. This sort of step missed our check against measurements. Against 4 measured apparent activation energies, of silanes with silica's OH and of water with Al–CH₃, with zero-point terms added, r²SCAN+rVV10 was off by 0.27 eV on average (31% of their mean size), and too low in 2. On the same structures the error was 0.26 eV (30%) in HSE06-D3(BJ), 0.28 eV (33%) in rev-vdW-DF2, 0.48 eV (56%) in RPBE. Of 5 differences over 0.3 eV between those cases, r²SCAN+rVV10 had the right sign in 3, and was off by 0.45 eV (55%) on average. One reference was measured in supercritical CO₂, and one is our slope through two measured rates. No barrier of a metal precursor, or on a nitride, was checked. As a rough test of energies, one molecule's ligand exchanges in r²SCAN+rVV10 released this share of a whole cycle's measured heat, which includes the film's condensation: 72% for Al₂O₃. These checks, and any counts of repeated searches, are from calculations in our DFT code, another code. On our DFT code's structures for 81 cases, VASP's barriers and energies differed from that code's by a mean 0.016 eV in r²SCAN+rVV10 (1.4% of their mean size), by 0.009 eV or less in HSE06-D3(BJ) and RPBE (under 1%), and by 0.031 eV in rev-vdW-DF2 (3%). In the 38 quickest of 64 cases that were repeated whole, r²SCAN+rVV10's values differed by a median 0.013 eV (1%). But three of those searches ended with another path or site, and had values up to fourfold, or 1.5 eV, apart. RPBE has no dispersion term, so can put a state that dispersion binds, as it does a large adsorbed molecule, far too high. The methods' agreement is therefore also counted without it. A value “on a cluster” is a hybrid's on the slab, corrected to the named method on a cluster that is cut from it, and so isn't independent of that hybrid's."}], "members": [{"member": "Si(100)-(2×1), with one H on each dimer atom", "note": "Its own record lists a doubt.", "r²SCAN+rVV10": 0.85, "HSE06-D3(BJ)": 0.87, "rev-vdW-DF2": 0.81, "RPBE": 0.93, "ωB97M-V on a cluster": 1.11}, {"member": "α-cristobalite SiO₂(101) with 4.9 single silanols per nm²", "r²SCAN+rVV10": 0.19, "HSE06-D3(BJ)": 0.24, "rev-vdW-DF2": 0.15, "RPBE": 0.26, "ωB97M-V on a cluster": 0.35}, {"member": "β-Si₃N₄(0001) with 6.0 NH₂ and 6.0 NH per nm²", "note": "Its own record lists a doubt. Its largest rise ends at a product far above its lowest.", "r²SCAN+rVV10": 1.16, "HSE06-D3(BJ)": 1.18, "rev-vdW-DF2": 1.1, "RPBE": 1.17, "ωB97M-V on a cluster": 1.27}], "agreement": {"margin": 0.03, "all methods but RPBE and ωB97M-V on a cluster": {"on_each_member's_sign": {"agree": 3, "disagree": 0}, "on_each_pair's_order": {"agree": 3, "disagree": 0}}, "all methods": {"on_each_member's_sign": {"agree": 3, "disagree": 0}, "on_each_pair's_order": {"agree": 3, "disagree": 0}}, "HSE06-D3(BJ) against r²SCAN+rVV10": {"on_each_member's_sign": {"agree": 3, "disagree": 0}, "on_each_pair's_order": {"agree": 3, "disagree": 0}, "mean_difference": 0.03, "mean_absolute_difference_as_percent_of_the_mean_size": 4.1, "mean_absolute_difference_in_changes_between_members_as_percent_of_their_mean_size": 3.1}, "rev-vdW-DF2 against r²SCAN+rVV10": {"on_each_member's_sign": {"agree": 3, "disagree": 0}, "on_each_pair's_order": {"agree": 3, "disagree": 0}, "mean_difference": -0.0467, "mean_absolute_difference_as_percent_of_the_mean_size": 6.4, "mean_absolute_difference_in_changes_between_members_as_percent_of_their_mean_size": 2.1}, "RPBE against r²SCAN+rVV10": {"on_each_member's_sign": {"agree": 3, "disagree": 0}, "on_each_pair's_order": {"agree": 3, "disagree": 0}, "mean_difference": 0.0533, "mean_absolute_difference_as_percent_of_the_mean_size": 7.3, "mean_absolute_difference_in_changes_between_members_as_percent_of_their_mean_size": 7.2}, "ωB97M-V on a cluster against r²SCAN+rVV10": {"on_each_member's_sign": {"agree": 3, "disagree": 0}, "on_each_pair's_order": {"agree": 3, "disagree": 0}, "mean_difference": 0.177, "mean_absolute_difference_as_percent_of_the_mean_size": 24.1, "mean_absolute_difference_in_changes_between_members_as_percent_of_their_mean_size": 15.5}}}, {"quantity": "the largest rise on the whole way from the reactants to the products, any desorption included, in eV", "methods_and_checks": [{"for": ["Si(100)-(2×1), with one H on each dimer atom"], "about": "Plane-wave PAW DFT on slabs in VASP 6.6.1, with no zero-point terms. A learned potential proposed the structures, r²SCAN+rVV10 converged them, and any other method is a single point on those. This sort of step hasn't been checked against measurements. Where 17 of our saddles' energies from the gas were set against experiments, mostly for small molecules on silicon and metals, r²SCAN+rVV10 was off by 0.38 eV on average (70% of their mean size), and too low in 16. On the same structures the error was 0.30 eV (55%) in rev-vdW-DF2, 0.28 eV (51%) in RPBE. These checks, and any counts of repeated searches, are from calculations in our DFT code, another code. On our DFT code's structures for 81 cases, VASP's barriers and energies differed from that code's by a mean 0.016 eV in r²SCAN+rVV10 (1.4% of their mean size), by 0.009 eV or less in HSE06-D3(BJ) and RPBE (under 1%), and by 0.031 eV in rev-vdW-DF2 (3%). In the 38 quickest of 64 cases that were repeated whole, r²SCAN+rVV10's values differed by a median 0.013 eV (1%). But three of those searches ended with another path or site, and had values up to fourfold, or 1.5 eV, apart. RPBE has no dispersion term, so can put a state that dispersion binds, as it does a large adsorbed molecule, far too high. The methods' agreement is therefore also counted without it. A value “on a cluster” is a hybrid's on the slab, corrected to the named method on a cluster that is cut from it, and so isn't independent of that hybrid's."}, {"for": ["α-cristobalite SiO₂(101) with 4.9 single silanols per nm²", "β-Si₃N₄(0001) with 6.0 NH₂ and 6.0 NH per nm²"], "about": "Plane-wave PAW DFT on slabs in VASP 6.6.1, with no zero-point terms. A learned potential proposed the structures, r²SCAN+rVV10 converged them, and any other method is a single point on those. This sort of step missed our check against measurements. Against 4 measured apparent activation energies, of silanes with silica's OH and of water with Al–CH₃, with zero-point terms added, r²SCAN+rVV10 was off by 0.27 eV on average (31% of their mean size), and too low in 2. On the same structures the error was 0.26 eV (30%) in HSE06-D3(BJ), 0.28 eV (33%) in rev-vdW-DF2, 0.48 eV (56%) in RPBE. Of 5 differences over 0.3 eV between those cases, r²SCAN+rVV10 had the right sign in 3, and was off by 0.45 eV (55%) on average. One reference was measured in supercritical CO₂, and one is our slope through two measured rates. No barrier of a metal precursor, or on a nitride, was checked. As a rough test of energies, one molecule's ligand exchanges in r²SCAN+rVV10 released this share of a whole cycle's measured heat, which includes the film's condensation: 72% for Al₂O₃. These checks, and any counts of repeated searches, are from calculations in our DFT code, another code. On our DFT code's structures for 81 cases, VASP's barriers and energies differed from that code's by a mean 0.016 eV in r²SCAN+rVV10 (1.4% of their mean size), by 0.009 eV or less in HSE06-D3(BJ) and RPBE (under 1%), and by 0.031 eV in rev-vdW-DF2 (3%). In the 38 quickest of 64 cases that were repeated whole, r²SCAN+rVV10's values differed by a median 0.013 eV (1%). But three of those searches ended with another path or site, and had values up to fourfold, or 1.5 eV, apart. RPBE has no dispersion term, so can put a state that dispersion binds, as it does a large adsorbed molecule, far too high. The methods' agreement is therefore also counted without it. A value “on a cluster” is a hybrid's on the slab, corrected to the named method on a cluster that is cut from it, and so isn't independent of that hybrid's."}], "members": [{"member": "Si(100)-(2×1), with one H on each dimer atom", "note": "Its own record lists a doubt.", "r²SCAN+rVV10": 1.37, "HSE06-D3(BJ)": 1.21, "rev-vdW-DF2": 1.21, "RPBE": 1.45, "ωB97M-V on a cluster": 1.37}, {"member": "α-cristobalite SiO₂(101) with 4.9 single silanols per nm²", "r²SCAN+rVV10": 1.0, "HSE06-D3(BJ)": 0.96, "rev-vdW-DF2": 0.95, "RPBE": 0.42, "ωB97M-V on a cluster": 0.92}, {"member": "β-Si₃N₄(0001) with 6.0 NH₂ and 6.0 NH per nm²", "note": "Its own record lists a doubt. Its largest rise ends at a product far above its lowest.", "r²SCAN+rVV10": 2.35, "HSE06-D3(BJ)": 2.24, "rev-vdW-DF2": 2.14, "RPBE": 1.17, "ωB97M-V on a cluster": 2.27}], "agreement": {"margin": 0.03, "all methods but RPBE and ωB97M-V on a cluster": {"on_each_member's_sign": {"agree": 3, "disagree": 0}, "on_each_pair's_order": {"agree": 3, "disagree": 0}}, "all methods": {"on_each_member's_sign": {"agree": 3, "disagree": 0}, "on_each_pair's_order": {"agree": 2, "disagree": 1}}, "HSE06-D3(BJ) against r²SCAN+rVV10": {"on_each_member's_sign": {"agree": 3, "disagree": 0}, "on_each_pair's_order": {"agree": 3, "disagree": 0}, "mean_difference": -0.103, "mean_absolute_difference_as_percent_of_the_mean_size": 6.6, "mean_absolute_difference_in_changes_between_members_as_percent_of_their_mean_size": 8.9}, "rev-vdW-DF2 against r²SCAN+rVV10": {"on_each_member's_sign": {"agree": 3, "disagree": 0}, "on_each_pair's_order": {"agree": 3, "disagree": 0}, "mean_difference": -0.14, "mean_absolute_difference_as_percent_of_the_mean_size": 8.9, "mean_absolute_difference_in_changes_between_members_as_percent_of_their_mean_size": 11.9}, "RPBE against r²SCAN+rVV10": {"on_each_member's_sign": {"agree": 3, "disagree": 0}, "on_each_pair's_order": {"agree": 2, "disagree": 1}, "mean_difference": -0.56, "mean_absolute_difference_as_percent_of_the_mean_size": 39.0, "mean_absolute_difference_in_changes_between_members_as_percent_of_their_mean_size": 93.3}, "ωB97M-V on a cluster against r²SCAN+rVV10": {"on_each_member's_sign": {"agree": 3, "disagree": 0}, "on_each_pair's_order": {"agree": 3, "disagree": 0}, "mean_difference": -0.0533, "mean_absolute_difference_as_percent_of_the_mean_size": 3.4, "mean_absolute_difference_in_changes_between_members_as_percent_of_their_mean_size": 5.9}}}, {"quantity": "the saddle's energy from the gas, in eV", "methods_and_checks": [{"for": ["Si(100)-(2×1), with one H on each dimer atom"], "about": "Plane-wave PAW DFT on slabs in VASP 6.6.1, with no zero-point terms. A learned potential proposed the structures, r²SCAN+rVV10 converged them, and any other method is a single point on those. This sort of step hasn't been checked against measurements. Where 17 of our saddles' energies from the gas were set against experiments, mostly for small molecules on silicon and metals, r²SCAN+rVV10 was off by 0.38 eV on average (70% of their mean size), and too low in 16. On the same structures the error was 0.30 eV (55%) in rev-vdW-DF2, 0.28 eV (51%) in RPBE. These checks, and any counts of repeated searches, are from calculations in our DFT code, another code. On our DFT code's structures for 81 cases, VASP's barriers and energies differed from that code's by a mean 0.016 eV in r²SCAN+rVV10 (1.4% of their mean size), by 0.009 eV or less in HSE06-D3(BJ) and RPBE (under 1%), and by 0.031 eV in rev-vdW-DF2 (3%). In the 38 quickest of 64 cases that were repeated whole, r²SCAN+rVV10's values differed by a median 0.013 eV (1%). But three of those searches ended with another path or site, and had values up to fourfold, or 1.5 eV, apart. RPBE has no dispersion term, so can put a state that dispersion binds, as it does a large adsorbed molecule, far too high. The methods' agreement is therefore also counted without it. A value “on a cluster” is a hybrid's on the slab, corrected to the named method on a cluster that is cut from it, and so isn't independent of that hybrid's."}, {"for": ["α-cristobalite SiO₂(101) with 4.9 single silanols per nm²", "β-Si₃N₄(0001) with 6.0 NH₂ and 6.0 NH per nm²"], "about": "Plane-wave PAW DFT on slabs in VASP 6.6.1, with no zero-point terms. A learned potential proposed the structures, r²SCAN+rVV10 converged them, and any other method is a single point on those. This sort of step missed our check against measurements. Against 4 measured apparent activation energies, of silanes with silica's OH and of water with Al–CH₃, with zero-point terms added, r²SCAN+rVV10 was off by 0.27 eV on average (31% of their mean size), and too low in 2. On the same structures the error was 0.26 eV (30%) in HSE06-D3(BJ), 0.28 eV (33%) in rev-vdW-DF2, 0.48 eV (56%) in RPBE. Of 5 differences over 0.3 eV between those cases, r²SCAN+rVV10 had the right sign in 3, and was off by 0.45 eV (55%) on average. One reference was measured in supercritical CO₂, and one is our slope through two measured rates. No barrier of a metal precursor, or on a nitride, was checked. As a rough test of energies, one molecule's ligand exchanges in r²SCAN+rVV10 released this share of a whole cycle's measured heat, which includes the film's condensation: 72% for Al₂O₃. These checks, and any counts of repeated searches, are from calculations in our DFT code, another code. On our DFT code's structures for 81 cases, VASP's barriers and energies differed from that code's by a mean 0.016 eV in r²SCAN+rVV10 (1.4% of their mean size), by 0.009 eV or less in HSE06-D3(BJ) and RPBE (under 1%), and by 0.031 eV in rev-vdW-DF2 (3%). In the 38 quickest of 64 cases that were repeated whole, r²SCAN+rVV10's values differed by a median 0.013 eV (1%). But three of those searches ended with another path or site, and had values up to fourfold, or 1.5 eV, apart. RPBE has no dispersion term, so can put a state that dispersion binds, as it does a large adsorbed molecule, far too high. The methods' agreement is therefore also counted without it. A value “on a cluster” is a hybrid's on the slab, corrected to the named method on a cluster that is cut from it, and so isn't independent of that hybrid's."}], "members": [{"member": "Si(100)-(2×1), with one H on each dimer atom", "note": "Its own record lists a doubt.", "r²SCAN+rVV10": 0.06, "HSE06-D3(BJ)": -0.03, "rev-vdW-DF2": 0.04, "RPBE": 1.45, "ωB97M-V on a cluster": 0.25}, {"member": "α-cristobalite SiO₂(101) with 4.9 single silanols per nm²", "r²SCAN+rVV10": -2.0, "HSE06-D3(BJ)": -1.94, "rev-vdW-DF2": -1.87, "RPBE": -0.35, "ωB97M-V on a cluster": -1.81}, {"member": "β-Si₃N₄(0001) with 6.0 NH₂ and 6.0 NH per nm²", "note": "Its own record lists a doubt. Its largest rise ends at a product far above its lowest.", "r²SCAN+rVV10": -1.22, "HSE06-D3(BJ)": -1.23, "rev-vdW-DF2": -1.04, "RPBE": 0.61, "ωB97M-V on a cluster": -1.12}], "agreement": {"margin": 0.03, "all methods but RPBE and ωB97M-V on a cluster": {"on_each_member's_sign": {"agree": 2, "disagree": 0, "too_close_to_tell": 1}, "on_each_pair's_order": {"agree": 3, "disagree": 0}}, "all methods": {"on_each_member's_sign": {"agree": 1, "disagree": 1, "too_close_to_tell": 1}, "on_each_pair's_order": {"agree": 3, "disagree": 0}}, "HSE06-D3(BJ) against r²SCAN+rVV10": {"on_each_member's_sign": {"agree": 2, "disagree": 0, "too_close_to_tell": 1}, "on_each_pair's_order": {"agree": 3, "disagree": 0}, "mean_difference": -0.0133, "mean_absolute_difference_as_percent_of_the_mean_size": 4.9, "mean_absolute_difference_in_changes_between_members_as_percent_of_their_mean_size": 7.3}, "rev-vdW-DF2 against r²SCAN+rVV10": {"on_each_member's_sign": {"agree": 3, "disagree": 0}, "on_each_pair's_order": {"agree": 3, "disagree": 0}, "mean_difference": 0.0967, "mean_absolute_difference_as_percent_of_the_mean_size": 10.1, "mean_absolute_difference_in_changes_between_members_as_percent_of_their_mean_size": 9.7}, "RPBE against r²SCAN+rVV10": {"on_each_member's_sign": {"agree": 2, "disagree": 1}, "on_each_pair's_order": {"agree": 3, "disagree": 0}, "mean_difference": 1.62, "mean_absolute_difference_as_percent_of_the_mean_size": 148.5, "mean_absolute_difference_in_changes_between_members_as_percent_of_their_mean_size": 21.4}, "ωB97M-V on a cluster against r²SCAN+rVV10": {"on_each_member's_sign": {"agree": 3, "disagree": 0}, "on_each_pair's_order": {"agree": 3, "disagree": 0}, "mean_difference": 0.16, "mean_absolute_difference_as_percent_of_the_mean_size": 14.6, "mean_absolute_difference_in_changes_between_members_as_percent_of_their_mean_size": 4.4}}}, {"quantity": "the adsorption energy, in eV", "methods_and_checks": [{"for": ["Si(100)-(2×1), with one H on each dimer atom"], "about": "Plane-wave PAW DFT on slabs in VASP 6.6.1, with no zero-point terms. A learned potential proposed the structures, r²SCAN+rVV10 converged them, and any other method is a single point on those. This sort of step hasn't been checked against measurements. Where 17 of our saddles' energies from the gas were set against experiments, mostly for small molecules on silicon and metals, r²SCAN+rVV10 was off by 0.38 eV on average (70% of their mean size), and too low in 16. On the same structures the error was 0.30 eV (55%) in rev-vdW-DF2, 0.28 eV (51%) in RPBE. These checks, and any counts of repeated searches, are from calculations in our DFT code, another code. On our DFT code's structures for 81 cases, VASP's barriers and energies differed from that code's by a mean 0.016 eV in r²SCAN+rVV10 (1.4% of their mean size), by 0.009 eV or less in HSE06-D3(BJ) and RPBE (under 1%), and by 0.031 eV in rev-vdW-DF2 (3%). In the 38 quickest of 64 cases that were repeated whole, r²SCAN+rVV10's values differed by a median 0.013 eV (1%). But three of those searches ended with another path or site, and had values up to fourfold, or 1.5 eV, apart. RPBE has no dispersion term, so can put a state that dispersion binds, as it does a large adsorbed molecule, far too high. The methods' agreement is therefore also counted without it. A value “on a cluster” is a hybrid's on the slab, corrected to the named method on a cluster that is cut from it, and so isn't independent of that hybrid's."}, {"for": ["α-cristobalite SiO₂(101) with 4.9 single silanols per nm²", "β-Si₃N₄(0001) with 6.0 NH₂ and 6.0 NH per nm²"], "about": "Plane-wave PAW DFT on slabs in VASP 6.6.1, with no zero-point terms. A learned potential proposed the structures, r²SCAN+rVV10 converged them, and any other method is a single point on those. This sort of step missed our check against measurements. Against 4 measured apparent activation energies, of silanes with silica's OH and of water with Al–CH₃, with zero-point terms added, r²SCAN+rVV10 was off by 0.27 eV on average (31% of their mean size), and too low in 2. On the same structures the error was 0.26 eV (30%) in HSE06-D3(BJ), 0.28 eV (33%) in rev-vdW-DF2, 0.48 eV (56%) in RPBE. Of 5 differences over 0.3 eV between those cases, r²SCAN+rVV10 had the right sign in 3, and was off by 0.45 eV (55%) on average. One reference was measured in supercritical CO₂, and one is our slope through two measured rates. No barrier of a metal precursor, or on a nitride, was checked. As a rough test of energies, one molecule's ligand exchanges in r²SCAN+rVV10 released this share of a whole cycle's measured heat, which includes the film's condensation: 72% for Al₂O₃. These checks, and any counts of repeated searches, are from calculations in our DFT code, another code. On our DFT code's structures for 81 cases, VASP's barriers and energies differed from that code's by a mean 0.016 eV in r²SCAN+rVV10 (1.4% of their mean size), by 0.009 eV or less in HSE06-D3(BJ) and RPBE (under 1%), and by 0.031 eV in rev-vdW-DF2 (3%). In the 38 quickest of 64 cases that were repeated whole, r²SCAN+rVV10's values differed by a median 0.013 eV (1%). But three of those searches ended with another path or site, and had values up to fourfold, or 1.5 eV, apart. RPBE has no dispersion term, so can put a state that dispersion binds, as it does a large adsorbed molecule, far too high. The methods' agreement is therefore also counted without it. A value “on a cluster” is a hybrid's on the slab, corrected to the named method on a cluster that is cut from it, and so isn't independent of that hybrid's."}], "members": [{"member": "Si(100)-(2×1), with one H on each dimer atom", "note": "Its own record lists a doubt.", "r²SCAN+rVV10": -0.78, "HSE06-D3(BJ)": -0.9, "rev-vdW-DF2": -0.77, "RPBE": 0.52, "ωB97M-V on a cluster": -0.86}, {"member": "α-cristobalite SiO₂(101) with 4.9 single silanols per nm²", "r²SCAN+rVV10": -2.19, "HSE06-D3(BJ)": -2.19, "rev-vdW-DF2": -2.01, "RPBE": -0.61, "ωB97M-V on a cluster": -2.16}, {"member": "β-Si₃N₄(0001) with 6.0 NH₂ and 6.0 NH per nm²", "note": "Its own record lists a doubt. Its largest rise ends at a product far above its lowest.", "r²SCAN+rVV10": -2.38, "HSE06-D3(BJ)": -2.42, "rev-vdW-DF2": -2.13, "RPBE": -0.56, "ωB97M-V on a cluster": -2.4}], "agreement": {"margin": 0.03, "all methods but RPBE and ωB97M-V on a cluster": {"on_each_member's_sign": {"agree": 3, "disagree": 0}, "on_each_pair's_order": {"agree": 3, "disagree": 0}}, "all methods": {"on_each_member's_sign": {"agree": 2, "disagree": 1}, "on_each_pair's_order": {"agree": 2, "disagree": 1}}, "HSE06-D3(BJ) against r²SCAN+rVV10": {"on_each_member's_sign": {"agree": 3, "disagree": 0}, "on_each_pair's_order": {"agree": 3, "disagree": 0}, "mean_difference": -0.0533, "mean_absolute_difference_as_percent_of_the_mean_size": 3.0, "mean_absolute_difference_in_changes_between_members_as_percent_of_their_mean_size": 7.5}, "rev-vdW-DF2 against r²SCAN+rVV10": {"on_each_member's_sign": {"agree": 3, "disagree": 0}, "on_each_pair's_order": {"agree": 3, "disagree": 0}, "mean_difference": 0.147, "mean_absolute_difference_as_percent_of_the_mean_size": 8.2, "mean_absolute_difference_in_changes_between_members_as_percent_of_their_mean_size": 15.0}, "RPBE against r²SCAN+rVV10": {"on_each_member's_sign": {"agree": 2, "disagree": 1}, "on_each_pair's_order": {"agree": 2, "disagree": 1}, "mean_difference": 1.57, "mean_absolute_difference_as_percent_of_the_mean_size": 87.9, "mean_absolute_difference_in_changes_between_members_as_percent_of_their_mean_size": 32.5}, "ωB97M-V on a cluster against r²SCAN+rVV10": {"on_each_member's_sign": {"agree": 3, "disagree": 0}, "on_each_pair's_order": {"agree": 3, "disagree": 0}, "mean_difference": -0.0233, "mean_absolute_difference_as_percent_of_the_mean_size": 2.4, "mean_absolute_difference_in_changes_between_members_as_percent_of_their_mean_size": 6.9}}}, {"quantity": "the reaction energy, in eV", "methods_and_checks": [{"for": ["Si(100)-(2×1), with one H on each dimer atom"], "about": "Plane-wave PAW DFT on slabs in VASP 6.6.1, with no zero-point terms. A learned potential proposed the structures, r²SCAN+rVV10 converged them, and any other method is a single point on those. This sort of step hasn't been checked against measurements. Where 17 of our saddles' energies from the gas were set against experiments, mostly for small molecules on silicon and metals, r²SCAN+rVV10 was off by 0.38 eV on average (70% of their mean size), and too low in 16. On the same structures the error was 0.30 eV (55%) in rev-vdW-DF2, 0.28 eV (51%) in RPBE. These checks, and any counts of repeated searches, are from calculations in our DFT code, another code. On our DFT code's structures for 81 cases, VASP's barriers and energies differed from that code's by a mean 0.016 eV in r²SCAN+rVV10 (1.4% of their mean size), by 0.009 eV or less in HSE06-D3(BJ) and RPBE (under 1%), and by 0.031 eV in rev-vdW-DF2 (3%). In the 38 quickest of 64 cases that were repeated whole, r²SCAN+rVV10's values differed by a median 0.013 eV (1%). But three of those searches ended with another path or site, and had values up to fourfold, or 1.5 eV, apart. RPBE has no dispersion term, so can put a state that dispersion binds, as it does a large adsorbed molecule, far too high. The methods' agreement is therefore also counted without it. A value “on a cluster” is a hybrid's on the slab, corrected to the named method on a cluster that is cut from it, and so isn't independent of that hybrid's."}, {"for": ["α-cristobalite SiO₂(101) with 4.9 single silanols per nm²", "β-Si₃N₄(0001) with 6.0 NH₂ and 6.0 NH per nm²"], "about": "Plane-wave PAW DFT on slabs in VASP 6.6.1, with no zero-point terms. A learned potential proposed the structures, r²SCAN+rVV10 converged them, and any other method is a single point on those. This sort of step missed our check against measurements. Against 4 measured apparent activation energies, of silanes with silica's OH and of water with Al–CH₃, with zero-point terms added, r²SCAN+rVV10 was off by 0.27 eV on average (31% of their mean size), and too low in 2. On the same structures the error was 0.26 eV (30%) in HSE06-D3(BJ), 0.28 eV (33%) in rev-vdW-DF2, 0.48 eV (56%) in RPBE. Of 5 differences over 0.3 eV between those cases, r²SCAN+rVV10 had the right sign in 3, and was off by 0.45 eV (55%) on average. One reference was measured in supercritical CO₂, and one is our slope through two measured rates. No barrier of a metal precursor, or on a nitride, was checked. As a rough test of energies, one molecule's ligand exchanges in r²SCAN+rVV10 released this share of a whole cycle's measured heat, which includes the film's condensation: 72% for Al₂O₃. These checks, and any counts of repeated searches, are from calculations in our DFT code, another code. On our DFT code's structures for 81 cases, VASP's barriers and energies differed from that code's by a mean 0.016 eV in r²SCAN+rVV10 (1.4% of their mean size), by 0.009 eV or less in HSE06-D3(BJ) and RPBE (under 1%), and by 0.031 eV in rev-vdW-DF2 (3%). In the 38 quickest of 64 cases that were repeated whole, r²SCAN+rVV10's values differed by a median 0.013 eV (1%). But three of those searches ended with another path or site, and had values up to fourfold, or 1.5 eV, apart. RPBE has no dispersion term, so can put a state that dispersion binds, as it does a large adsorbed molecule, far too high. The methods' agreement is therefore also counted without it. A value “on a cluster” is a hybrid's on the slab, corrected to the named method on a cluster that is cut from it, and so isn't independent of that hybrid's."}], "members": [{"member": "Si(100)-(2×1), with one H on each dimer atom", "note": "Its own record lists a doubt.", "r²SCAN+rVV10": 0.59, "HSE06-D3(BJ)": 0.27, "rev-vdW-DF2": 0.44, "RPBE": 0.88, "ωB97M-V on a cluster": 0.51}, {"member": "α-cristobalite SiO₂(101) with 4.9 single silanols per nm²", "r²SCAN+rVV10": -1.91, "HSE06-D3(BJ)": -1.92, "rev-vdW-DF2": -1.72, "RPBE": -0.87}, {"member": "β-Si₃N₄(0001) with 6.0 NH₂ and 6.0 NH per nm²", "note": "Its own record lists a doubt. Its largest rise ends at a product far above its lowest.", "r²SCAN+rVV10": -1.23, "HSE06-D3(BJ)": -1.34, "rev-vdW-DF2": -1.07, "RPBE": 0.36}], "agreement": {"margin": 0.03, "all methods but RPBE and ωB97M-V on a cluster": {"on_each_member's_sign": {"agree": 3, "disagree": 0}, "on_each_pair's_order": {"agree": 3, "disagree": 0}}, "all methods": {"on_each_member's_sign": {"agree": 2, "disagree": 1}, "on_each_pair's_order": {"agree": 3, "disagree": 0}}, "HSE06-D3(BJ) against r²SCAN+rVV10": {"on_each_member's_sign": {"agree": 3, "disagree": 0}, "on_each_pair's_order": {"agree": 3, "disagree": 0}, "mean_difference": -0.147, "mean_absolute_difference_as_percent_of_the_mean_size": 11.8, "mean_absolute_difference_in_changes_between_members_as_percent_of_their_mean_size": 12.4}, "rev-vdW-DF2 against r²SCAN+rVV10": {"on_each_member's_sign": {"agree": 3, "disagree": 0}, "on_each_pair's_order": {"agree": 3, "disagree": 0}, "mean_difference": 0.0667, "mean_absolute_difference_as_percent_of_the_mean_size": 13.4, "mean_absolute_difference_in_changes_between_members_as_percent_of_their_mean_size": 13.6}, "RPBE against r²SCAN+rVV10": {"on_each_member's_sign": {"agree": 2, "disagree": 1}, "on_each_pair's_order": {"agree": 3, "disagree": 0}, "mean_difference": 0.973, "mean_absolute_difference_as_percent_of_the_mean_size": 78.3, "mean_absolute_difference_in_changes_between_members_as_percent_of_their_mean_size": 52.0}}}]}